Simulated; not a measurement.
{"film": "amorphous In–Ga–Zn oxide (In:Ga:Zn = 1:1:4)", "defect": "one added H", "method": "Plane-wave PAW DFT in VASP 6.6.1, with the potentials In_d, Ga_d_GW, Zn, O and H, at 450 eV, in a periodic amorphous cell of about 72 metal atoms, made self-consistent at the one k-point (¼, ¼, ¼). Each run begins with a rough one in PBEsol, which in a charged cell gives a BRMIX warning, as it starts from neutral atoms. Every run is a single point at a structure that r²SCAN relaxed in our DFT code, in a cell that a learned potential had quenched. A defect's structure is a minimum from a search about one site. It needn't be the lowest there, nor its charge the stable one. The cell has one defect for about 100 O, and a uniform background cancels any charge. Its O are matched to the perfect film's by the least movement, which also names any vacant site, and a distance from the defect is from the nearest of that site and its H. r²SCAN and LAK are meta-GGAs, and HSE06 is a screened hybrid. A shift is a core electron's binding energy, as XPS sees it, less its element's mean in the perfect cell. An initial-state shift has no hole, and is that of the depth of r²SCAN's 1s level, for the metals too. A shift with the hole comes from the cost in total energy of taking an electron from one atom's O 1s, In 3d, Ga 2p or Zn 2p shell and out of the cell, while the valence electrons relax, without spin, and the atoms and the other core electrons are held. That cost less the 1s level's depth is set against its mean over eight O, or two atoms of that metal, drawn at random from the perfect cell, and the difference is added to the initial-state shift. A defect's cell is aligned with the perfect one on the levels of the half of the atoms that lie furthest from the defect. The atoms described are any hydroxyl's O, the nearest metal to any H on metal and, where electrons are trapped, the nearby metal or pair of metals whose spheres gain most s electrons in r²SCAN. Beside an H, those must also match the metals that hold the electrons in our DFT code. If that leaves no O or no metal, the most changed one is added, which is that within 4 Å whose 1s level the defect moves most, up or down. In, Ga and Zn count as bonded to O within 2.65, 2.35 and 2.5 Å, and to H within 2.45, 2.2 and 2.25, and H to O within 1.3. Sites with no such form, which can be most of them, give no value. Two sites that lead to one form count once, and a quantity is over those that have it in all its methods.", "film's_making": "The film is modelled by 6 cubic, periodic and stoichiometric cells of 156 atoms, with no surface and no hydrogen of their own. A learned potential cooled each from a melt, at 10 K/ps from 1,900 to 700 K, at no pressure. 2 more of this film's cells were dropped for beginning to crystallise. r²SCAN relaxed the cells to zero pressure, though a cube keeps a shear stress of about 1 GPa, and aged them: it put a vacancy (neutral, and +2) or a proton at each O, or a hydride beside each metal atom, relaxed, undid that and relaxed again, and kept any form that was over 0.04 eV lower with no O–O or metal–metal bond. A wider search can still find lower ones. A sputtered or ALD film isn't made so, and its structure may differ.", "known_errors": "An initial-state shift can have the wrong sign beside a defect: in our first 450 or so defects, r²SCAN's hole added 0.4 to 1.0 eV at a hydroxyl, and took 0.3 to 1.0 eV from a metal with trapped electrons, 0.2 ± 0.1 from a hydride's metal and 0.1 ± 0.2 from an O beside a vacancy. Beside a charged defect that was alone, with no free carriers, the shifts would be roughly 0.2 eV higher for each positive charge and lower for each negative one, which can be 100% of them, and that isn't added. The few drawn atoms leave the zero of the shifts with a hole unsure by about 0.04 eV, or 8% of a shift of 0.5 eV. In five defects' cells, a cutoff of 600 eV or four k-points moved r²SCAN's shifts by at most 0.01 eV, or 2% of their mean size. Between gases, such shifts were within about 5% of those of PySCF with all electrons, though each metal had only two or three gases. No larger cell was tried, and no second code has repeated a film.", "lab_check": "Against hydroxyls' measured O 1s shifts in eight crystalline hydroxides and oxyhydroxides, r²SCAN's were 14% (0.16 eV) off on average, mostly too small, which passes our bar of 25%. LAK's and HSE06's were 12% off. In amorphous InGaZnO₄, ZnGa₂O₄ and ZnAl₂O₄, seven separations of O 1s from a metal's line, less the same in that metal's own oxide, were 92% (0.23 eV) off in r²SCAN, which misses that bar, though the sources themselves scatter by 0.1 to 0.3 eV. The shifts of metal–metal bonds in GaSe and InSe had the right sign and were 33% too small, but are too few for a test. No shift at a vacancy or a hydride was checked.", "summary_of": "XPS shifts", "density_g/cm³": 5.7, "cells": 6, "the Ga 2p shift of a metal with a share of the trapped electrons at charge −1 (with two electrons trapped on metals), with the hole, in eV": {"values": 5, "how_many_of_those_are_of_a_form_that": {"is shallow in r²SCAN, and may ionise in a larger cell": 4, "is of a sort that in HSE06 is almost never as stable as charge +1, except in Ga-rich films with no In": 5, "leaves a lasting rearrangement of the film": 2, "lies over another that a wider search found at its site": 1, "relaxes to another structure in HSE06": 1}, "mean": {"r²SCAN": -0.61, "LAK": -0.66, "HSE06": -0.68}, "standard_deviation": {"r²SCAN": 0.43, "LAK": 0.44, "HSE06": 0.5}, "least": {"r²SCAN": -1.2, "LAK": -1.29, "HSE06": -1.37}, "most": {"r²SCAN": 0.0, "LAK": -0.05, "HSE06": 0.02}}, "the Ga 2p shift of the most changed metal within 4 Å at charge +1, with the hole, in eV": {"values": 4, "how_many_of_those_are_of_a_form_that": {"leaves a lasting rearrangement of the film": 1}, "mean": {"r²SCAN": 0.35, "LAK": 0.37, "HSE06": 0.37}, "standard_deviation": {"r²SCAN": 0.23, "LAK": 0.25, "HSE06": 0.23}, "least": {"r²SCAN": 0.11, "LAK": 0.1, "HSE06": 0.12}, "most": {"r²SCAN": 0.59, "LAK": 0.61, "HSE06": 0.61}}, "the Ga 2p shift of the nearest metal to an H on metal at charge −1, with the hole, in eV": {"values": 4, "how_many_of_those_are_of_a_form_that": {"leaves a lasting rearrangement of the film": 2, "is of a sort that usually isn't the lowest at this charge": 4}, "mean": {"r²SCAN": -0.12, "LAK": -0.13, "HSE06": -0.14}, "standard_deviation": {"r²SCAN": 0.33, "LAK": 0.34}, "least": {"r²SCAN": -0.39, "LAK": -0.4, "HSE06": -0.43}, "most": {"r²SCAN": 0.33, "LAK": 0.34, "HSE06": 0.35}}, "the In 3d shift of a metal with a share of the trapped electrons at charge −1 (with two electrons trapped on metals), with the hole, in eV": {"values": 26, "how_many_of_those_are_of_a_form_that": {"is shallow in r²SCAN, and may ionise in a larger cell": 12, "is of a sort that in HSE06 is almost never as stable as charge +1, except in Ga-rich films with no In": 26, "leaves a lasting rearrangement of the film": 13, "lies over another that a wider search found at its site": 5, "relaxes to another structure in HSE06": 1}, "mean": {"r²SCAN": -0.44, "LAK": -0.47, "HSE06": -0.5}, "standard_deviation": {"r²SCAN": 0.24, "LAK": 0.25, "HSE06": 0.28}, "least": {"r²SCAN": -0.77, "LAK": -0.84, "HSE06": -0.96}, "most": {"r²SCAN": 0.13, "LAK": 0.14, "HSE06": 0.13}, "mean_by_the_atom's_neighbours,_or_for_a_hydroxyl's_H_by_its_O's": {"3 O (12 values)": {"r²SCAN": -0.34, "LAK": -0.39, "HSE06": -0.37}, "4 O (10 values)": {"r²SCAN": -0.46, "LAK": -0.49, "HSE06": -0.54}, "5 O (3 values)": {"r²SCAN": -0.65, "LAK": -0.67, "HSE06": -0.77}}}, "the In 3d shift of the most changed metal within 4 Å at charge +1, with the hole, in eV": {"values": 5, "how_many_of_those_are_of_a_form_that": {"leaves a lasting rearrangement of the film": 5}, "mean": {"r²SCAN": 0.39, "LAK": 0.42, "HSE06": 0.41}, "standard_deviation": {"r²SCAN": 0.29, "LAK": 0.31, "HSE06": 0.31}, "least": {"r²SCAN": 0.11, "LAK": 0.11, "HSE06": 0.11}, "most": {"r²SCAN": 0.72, "LAK": 0.77, "HSE06": 0.76}}, "the O 1s shift of a hydroxyl's O at charge +1, with the hole, in eV": {"values": 23, "how_many_of_those_are_of_a_form_that": {"leaves a lasting rearrangement of the film": 12, "lies over another that a wider search found at its site": 1}, "mean": {"r²SCAN": 1.42, "LAK": 1.55, "HSE06": 1.45}, "standard_deviation": {"r²SCAN": 0.48, "LAK": 0.48, "HSE06": 0.5}, "least": {"r²SCAN": 0.24, "LAK": 0.39, "HSE06": 0.24}, "most": {"r²SCAN": 2.12, "LAK": 2.27, "HSE06": 2.17}, "mean_by_the_atom's_neighbours,_or_for_a_hydroxyl's_H_by_its_O's": {"GaZn2 (4 values)": {"r²SCAN": 1.68, "LAK": 1.81, "HSE06": 1.72}, "InZn2 (6 values)": {"r²SCAN": 1.36, "LAK": 1.49, "HSE06": 1.38}, "Zn3 (5 values)": {"r²SCAN": 1.3, "LAK": 1.43, "HSE06": 1.32}}}, "the O 1s shift of a hydroxyl's O at charge −1 (with two electrons trapped on metals), with the hole, in eV": {"values": 26, "how_many_of_those_are_of_a_form_that": {"is shallow in r²SCAN, and may ionise in a larger cell": 16, "is of a sort that in HSE06 is almost never as stable as charge +1, except in Ga-rich films with no In": 26, "leaves a lasting rearrangement of the film": 13, "lies over another that a wider search found at its site": 4, "relaxes to another structure in HSE06": 2}, "mean": {"r²SCAN": 1.06, "LAK": 1.16, "HSE06": 1.05}, "standard_deviation": {"r²SCAN": 0.53, "LAK": 0.55, "HSE06": 0.56}, "least": {"r²SCAN": 0.25, "LAK": 0.35, "HSE06": 0.18}, "most": {"r²SCAN": 2.29, "LAK": 2.43, "HSE06": 2.37}, "mean_by_the_atom's_neighbours,_or_for_a_hydroxyl's_H_by_its_O's": {"GaZn2 (5 values)": {"r²SCAN": 1.35, "LAK": 1.46, "HSE06": 1.35}, "InZn (3 values)": {"r²SCAN": 0.66, "LAK": 0.76, "HSE06": 0.65}, "InZn2 (4 values)": {"r²SCAN": 0.71, "LAK": 0.81, "HSE06": 0.68}, "Zn3 (7 values)": {"r²SCAN": 1.12, "LAK": 1.23, "HSE06": 1.13}}}, "the O 1s shift of the most changed O within 4 Å at charge −1, with the hole, in eV": {"values": 24, "how_many_of_those_are_of_a_form_that": {"is of a sort that usually isn't the lowest at this charge": 24, "leaves a lasting rearrangement of the film": 7}, "mean": {"r²SCAN": -0.38, "LAK": -0.39, "HSE06": -0.39}, "standard_deviation": {"r²SCAN": 0.5, "LAK": 0.51, "HSE06": 0.51}, "least": {"r²SCAN": -1.17, "LAK": -1.23, "HSE06": -1.24}, "most": {"r²SCAN": 0.82, "LAK": 0.86, "HSE06": 0.86}, "mean_by_the_atom's_neighbours,_or_for_a_hydroxyl's_H_by_its_O's": {"GaZn3 (3 values)": {"r²SCAN": 0.11, "LAK": 0.1, "HSE06": 0.1}, "InGaZn (3 values)": {"r²SCAN": -0.19, "LAK": -0.18, "HSE06": -0.19}, "InZn2 (3 values)": {"r²SCAN": -0.9, "LAK": -0.93, "HSE06": -0.94}, "InZn3 (5 values)": {"r²SCAN": -0.5, "LAK": -0.53, "HSE06": -0.52}}}, "the Zn 2p shift of a metal with a share of the trapped electrons at charge −1 (with two electrons trapped on metals), with the hole, in eV": {"values": 15, "how_many_of_those_are_of_a_form_that": {"is shallow in r²SCAN, and may ionise in a larger cell": 10, "is of a sort that in HSE06 is almost never as stable as charge +1, except in Ga-rich films with no In": 15, "leaves a lasting rearrangement of the film": 9, "lies over another that a wider search found at its site": 2}, "mean": {"r²SCAN": -0.03, "LAK": -0.09, "HSE06": -0.11}, "standard_deviation": {"r²SCAN": 0.24, "LAK": 0.27, "HSE06": 0.28}, "least": {"r²SCAN": -0.61, "LAK": -0.72, "HSE06": -0.74}, "most": {"LAK": 0.3}}, "the Zn 2p shift of the most changed metal within 4 Å at charge +1, with the hole, in eV": {"values": 14, "how_many_of_those_are_of_a_form_that": {"leaves a lasting rearrangement of the film": 6, "lies over another that a wider search found at its site": 1}, "mean": {"r²SCAN": 0.18, "LAK": 0.18, "HSE06": 0.19}, "standard_deviation": {"r²SCAN": 0.37, "LAK": 0.38, "HSE06": 0.4}, "least": {"r²SCAN": -0.53, "LAK": -0.57, "HSE06": -0.56}, "most": {"r²SCAN": 0.84, "LAK": 0.83, "HSE06": 0.86}}, "the Zn 2p shift of the nearest metal to an H on metal at charge −1, with the hole, in eV": {"values": 17, "how_many_of_those_are_of_a_form_that": {"is of a sort that usually isn't the lowest at this charge": 17, "leaves a lasting rearrangement of the film": 4}, "mean": {"r²SCAN": 0.13, "LAK": 0.1, "HSE06": 0.11}, "standard_deviation": {"r²SCAN": 0.19, "LAK": 0.2, "HSE06": 0.2}, "least": {"r²SCAN": -0.24, "LAK": -0.25, "HSE06": -0.27}, "most": {"r²SCAN": 0.48, "LAK": 0.47, "HSE06": 0.49}, "mean_by_the_atom's_neighbours,_or_for_a_hydroxyl's_H_by_its_O's": {"3 O and 1 H (14 values)": {"r²SCAN": 0.15, "LAK": 0.12, "HSE06": 0.13}, "4 O and 1 H (3 values)": {"r²SCAN": 0.02, "LAK": 0.02, "HSE06": 0.0}}}, "the change from the perfect film in the mean initial-state shift of the O other than a hydroxyl's within 4 Å of the defect at charge +1, in eV": {"values": 23, "how_many_of_those_are_of_a_form_that": {"leaves a lasting rearrangement of the film": 12, "lies over another that a wider search found at its site": 1}, "mean": {"r²SCAN": 0.07}, "standard_deviation": {"r²SCAN": 0.06}, "least": {"r²SCAN": -0.04}, "most": {"r²SCAN": 0.16}}, "the change from the perfect film in the mean initial-state shift of the O other than a hydroxyl's within 4 Å of the defect at charge −1 (with two electrons trapped on metals), in eV": {"values": 26, "how_many_of_those_are_of_a_form_that": {"is shallow in r²SCAN, and may ionise in a larger cell": 16, "is of a sort that in HSE06 is almost never as stable as charge +1, except in Ga-rich films with no In": 26, "leaves a lasting rearrangement of the film": 13, "lies over another that a wider search found at its site": 4, "relaxes to another structure in HSE06": 2}, "mean": {"r²SCAN": -0.07}, "standard_deviation": {"r²SCAN": 0.11}, "most": {"r²SCAN": 0.12}}, "the change from the perfect film in the mean initial-state shift of the O within 4 Å of the defect at charge −1, in eV": {"values": 24, "how_many_of_those_are_of_a_form_that": {"is of a sort that usually isn't the lowest at this charge": 24, "leaves a lasting rearrangement of the film": 7}, "mean": {"r²SCAN": -0.08}, "standard_deviation": {"r²SCAN": 0.09}, "least": {"r²SCAN": -0.25}, "most": {"r²SCAN": 0.1}}, "the change from the perfect film in the number of the cell's O other than a hydroxyl's with an initial-state shift of over +0.8 eV at charge +1": {"values": 23, "how_many_of_those_are_of_a_form_that": {"leaves a lasting rearrangement of the film": 12, "lies over another that a wider search found at its site": 1}, "mean": {"r²SCAN": 0.04}, "standard_deviation": {"r²SCAN": 0.64}, "least": {"r²SCAN": -1.0}, "most": {"r²SCAN": 1.0}}, "the change from the perfect film in the number of the cell's O other than a hydroxyl's with an initial-state shift of over +0.8 eV at charge −1 (with two electrons trapped on metals)": {"values": 26, "how_many_of_those_are_of_a_form_that": {"is shallow in r²SCAN, and may ionise in a larger cell": 16, "is of a sort that in HSE06 is almost never as stable as charge +1, except in Ga-rich films with no In": 26, "leaves a lasting rearrangement of the film": 13, "lies over another that a wider search found at its site": 4, "relaxes to another structure in HSE06": 2}, "mean": {"r²SCAN": -0.31}, "standard_deviation": {"r²SCAN": 0.62}, "least": {"r²SCAN": -2.0}, "most": {"r²SCAN": 1.0}}, "the change from the perfect film in the number of the cell's O with an initial-state shift of over +0.8 eV at charge −1": {"values": 24, "how_many_of_those_are_of_a_form_that": {"is of a sort that usually isn't the lowest at this charge": 24, "leaves a lasting rearrangement of the film": 7}, "mean": {"r²SCAN": -0.12}, "standard_deviation": {"r²SCAN": 0.8}, "least": {"r²SCAN": -2.0}, "most": {"r²SCAN": 1.0}}}